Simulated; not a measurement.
{"formula": "MgRu6As4", "space_group": "P-6m2", "property": "Mössbauer parameters", "of": {"nucleus": "99Ru"}, "method": {"name": "r²SCAN", "program": "dft", "known_error": "In our tests its isomer shifts missed 11 measured ones by 0.06 mm/s on average, of a range of 1.9."}, "notes": ["The parameters are for atoms at rest. Velocities are for the γ ray of 89.4 keV. The coupling is eQVzz, for the excited level's tabulated quadrupole moment Q of +231 mb (Stone, IAEA, INDC(NDS)-0833, 2021). A site's number counts its element's sites in the structure's order.", "The isomer shift is against Ru metal, from the density at the nucleus by a straight line that is fitted to the measured shifts of 11 sites. Four of those are complex ions, which we calculated in salts of our own choice. We haven't compared this nucleus's calculated couplings with measured ones."], "values": {"sites": {"Ru1": {"isomer_shift_mm_per_s": -0.56, "quadrupole_coupling_mm_per_s": -0.44, "Vzz_1e21_V_per_m2": -5.64, "asymmetry": 0.22, "Vzz_axis": "at right angles to c (towards a neighbouring As)"}, "Ru2": {"isomer_shift_mm_per_s": -0.6, "quadrupole_coupling_mm_per_s": -0.41, "Vzz_1e21_V_per_m2": -5.3, "asymmetry": 0.07, "Vzz_axis": "at right angles to c"}}, "mean_isomer_shift_mm_per_s": -0.58}, "structure": {"cell": {"a": 7.212, "c": 3.665}, "sites": [["Mg", "1a", 0, 0, 0], ["Ru", "3j", 0.5382, 0.4618, 0], ["Ru", "3k", 0.1972, 0.8028, 0.5], ["As", "1c", "1/3", "2/3", 0], ["As", "3k", 0.8146, 0.1854, 0.5]], "relaxed_in": "r²SCAN", "starting_structure": "a calculated one from the Alexandria database"}, "ground_state": {"method": "r²SCAN", "program": "dft", "energy_above_hull_meV_per_atom": 63, "magnetic_order": "none"}, "notes_on_the_results": {"notes": ["By Löwdin's projections, Ru1's d orbitals hold 7.43 electrons, and dxy + dx²−y² − (dxz + dyz)/2 − dz² is 0.00, with z along the axis of Vzz; Ru2's d orbitals hold 7.57 electrons, and dxy + dx²−y² − (dxz + dyz)/2 − dz² is +0.09, with z along the axis of Vzz. These counts move charge from anions to cations, so they compare only between sites with like neighbours, and to about 0.03 electron. A positive imbalance makes Vzz more positive, but uneven p orbitals, which aren't counted, often outweigh it."]}, "run_times": {"this_property": ["r²SCAN single point with electric field gradients, 2 runs (11 atoms): 47 s (686 k-points) and 69 s (1,377 k-points) on 4 vCPUs (Intel Xeon).", "r²SCAN single point (11 atoms, 686 k-points): 60 s on 4 vCPUs (Intel Xeon).", "Together these used 12 vCPU-minutes."]}}